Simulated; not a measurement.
{"material": "amorphous Bi₆₅Ta₂₁Zr₁₄ oxide", "family": "optical oxide films and glasses", "design": {"base": "Bi", "second": "Ta", "second_percent": 21, "third": "Zr", "third_percent": 14, "fourth": null, "fourth_percent": 0}, "nominal_atomic_percent": {"Bi": 23.38, "O": 64.03, "Ta": 7.55, "Zr": 5.04}, "method": "One cell of this glass, which learned potentials quenched from the melt and DFT then relaxed. One cell's values scatter about the glass's. Springs kept the hot anions from pairing. So fast a quench leaves more disorder than a real glass has, and the composition may really crystallise or unmix. VASP then calculated the cells in r²SCAN+rVV10 at one k-point, without spin. A cell counts as relaxed if no force is over 0.15 eV/Å. A learned potential proposes how the ions follow a strain or a field, and directions in which it slides are pinned. That can leave one cell's modulus a fifth too high. The moduli are Voigt's averages, an upper bound. Neighbours are counted within 1.32 times the cation's usual distance to its three nearest anions, and their means are over the cations. The mean bond length averages each kind of bond's median. The formation energy is from the elements' crystals and molecules, whose runs had their own cutoff and k-meshes, with no correction. The electrons' responses are plain r²SCAN's. The spectrum is of independent electrons on a finer mesh, with the empty bands raised by HSE06's shift. Tauc's line is fitted where α is 30,000 to 200,000 per cm, and no gap is given where it ends well below the cells' lowest transitions. The index is at 633 nm, from ε∞ in a finite field, with that spectrum's dispersion.", "check_against_measurements": {"summary": "Against measurements on dense films and bulk glasses of oxides and oxynitrides, this method's mean error, and its root-mean-square error in a change, were: density 1% low and 5% (45 cases); Young's modulus 18% low and 21% (29 cases); index 1% high and 3% (34 cases); dielectric constant κ 3% low and 37% (76 cases); Tauc gap 13% low and 23% (31 cases, and 1 with no value). Over amorphous materials of all sorts, they were 1% high and 2% for 50 bond lengths, and 1% high and 13% for 53 coordination numbers. No formation energy or thermal conductivity was compared.", "properties": {"density": {"bar": "met", "least_change_taken_as_resolved": "12%"}, "Young's modulus": {"bar": "missed, with an error in a change of 21% (23% among films), against a bar of 11% and 64% for predicting no change", "least_change_taken_as_resolved": "26%"}, "refractive index": {"bar": "missed, with an error in a change of 4.1% among films, against a bar of 3.5% and 19% for predicting no change", "least_change_taken_as_resolved": "7%"}, "dielectric constant κ": {"bar": "missed, with an error in a change of 37% (45% among films), against a bar of 15% and 90% for predicting no change", "least_change_taken_as_resolved": "57%"}, "Tauc gap": {"bar": "missed, with an error in a change of 23%, against a bar of 9% and 39% for predicting no change", "least_change_taken_as_resolved": "26%"}, "mean bond length": {"bar": "missed, with an error in a change of 2.7% among films, against a bar of 2% and 22% for predicting no change", "least_change_taken_as_resolved": "4%"}, "mean coordination number": {"bar": "missed, with an error in a change of 13% (15% among films), against a bar of 10% and 69% for predicting no change", "least_change_taken_as_resolved": "17%"}}}, "atoms_in_the_cell": {"Bi": 24, "O": 66, "Ta": 8, "Zr": 5}, "density_g_per_cm3": 8.583, "youngs_modulus_gpa": 73.119, "mean_coordination": 5.865, "mean_bond_length_angstrom": 2.218, "formation_energy_ev_per_atom": -2.16, "bulk_modulus_gpa": 66.625, "shear_modulus_gpa": 27.758, "hse06_gap_between_levels_at_gamma_ev": 3.812, "failures": ["It gave no response to a field. Its Born charges missed their sum rule by over 0.1 e an atom, as a stalled run's can, and it is left out."], "structure_from_the_learned_potential": {"cubic_cell_side_angstrom": 11.63, "positions_angstrom": {"Bi": [[6.657, 5.498, 1.708], [2.962, 4.948, 6.301], [7.647, 5.336, 5.036], [11.352, 0.952, 1.411], [9.445, 7.731, 2.347], [11.619, 9.365, 7.918], [7.691, 1.35, 2.988], [6.594, 0.016, 11.243], [8.581, 1.391, 6.433], [1.81, 1.428, 5.311], [3.295, 5.548, 11.082], [6.078, 8.76, 3.007], [11.558, 6.463, 4.946], [3.284, 8.914, 5.99], [3.047, 7.071, 2.681], [3.711, 11.284, 2.346], [8.534, 9.713, 5.307], [1.012, 8.921, 0.315], [8.916, 8.274, 10.688], [5.903, 7.286, 8.136], [5.262, 2.248, 8.057], [10.838, 4.338, 0.661], [7.746, 3.732, 10.219], [1.507, 2.422, 9.97]], "O": [[3.95, 6.9, 6.234], [4.615, 0.772, 0.506], [2.569, 5.32, 1.529], [5.133, 4.668, 0.333], [8.588, 2.74, 4.384], [10.566, 1.748, 8.326], [9.483, 5.072, 4.055], [6.252, 1.797, 4.614], [7.487, 6.838, 3.52], [0.629, 2.323, 3.59], [7.208, 2.938, 8.384], [9.922, 2.619, 2.227], [5.408, 4.958, 3.526], [1.282, 8.396, 5.241], [6.453, 0.747, 7.021], [1.11, 7.94, 2.323], [3.708, 0.992, 4.287], [3.508, 2.813, 2.149], [3.936, 0.019, 6.81], [5.649, 11.082, 3.356], [9.332, 4.214, 6.888], [3.573, 9.739, 10.519], [5.667, 7.327, 1.322], [2.076, 9.778, 7.729], [6.41, 9.458, 10.701], [3.115, 7.626, 0.409], [8.439, 6.816, 0.531], [11.319, 6.742, 7.226], [10.678, 9.243, 3.789], [0.936, 11.221, 4.615], [11.48, 4.729, 2.713], [3.01, 9.542, 3.636], [0.011, 4.354, 5.491], [9.597, 0.127, 0.254], [9.421, 2.505, 10.584], [8.49, 0.083, 4.629], [8.004, 9.315, 2.381], [4.893, 9.687, 1.351], [6.041, 2.722, 2.144], [0.721, 8.129, 9.472], [5.495, 0.022, 9.368], [10.0, 6.885, 9.443], [7.599, 8.577, 8.358], [3.374, 3.114, 10.916], [5.009, 9.336, 8.07], [0.611, 5.654, 10.996], [8.781, 10.812, 7.099], [8.72, 6.827, 6.255], [5.073, 7.077, 10.12], [7.713, 5.738, 8.658], [10.959, 4.642, 8.672], [2.57, 0.804, 9.297], [1.914, 5.796, 4.169], [8.157, 11.607, 9.545], [6.299, 2.331, 10.993], [0.179, 0.978, 10.918], [2.127, 5.697, 8.608], [1.346, 3.022, 7.466], [2.841, 3.479, 4.533], [0.831, 3.035, 0.872], [10.721, 2.1, 5.654], [0.999, 10.531, 1.87], [6.431, 9.98, 5.881], [10.819, 10.618, 9.431], [10.537, 8.548, 0.528], [4.798, 3.567, 6.257]], "Ta": [[0.883, 9.627, 3.665], [9.949, 0.596, 10.083], [9.351, 5.912, 7.795], [4.743, 2.678, 0.599], [0.47, 6.242, 9.185], [11.142, 3.223, 7.258], [10.439, 3.348, 4.016], [4.809, 8.603, 11.347]], "Zr": [[6.876, 10.443, 8.148], [4.798, 3.09, 3.922], [3.565, 10.845, 8.764], [5.351, 0.078, 5.35], [1.791, 3.93, 2.805]]}}, "structure_relaxed_by_dft": {"cubic_cell_side_angstrom": 11.555, "positions_angstrom": {"Bi": [[6.668, 5.489, 1.679], [2.915, 4.911, 6.271], [7.554, 5.274, 4.986], [11.227, 0.902, 1.459], [9.435, 7.692, 2.31], [11.521, 9.279, 7.787], [7.618, 1.279, 2.967], [6.548, 0.024, 11.212], [8.506, 1.378, 6.425], [1.818, 1.414, 5.338], [3.243, 5.505, 10.975], [6.049, 8.764, 2.973], [11.488, 6.422, 4.856], [3.317, 8.874, 5.951], [3.063, 7.025, 2.663], [3.679, 11.262, 2.294], [8.509, 9.597, 5.272], [1.05, 8.908, 0.276], [8.856, 8.299, 10.596], [5.859, 7.204, 8.017], [5.214, 2.171, 8.069], [10.666, 4.252, 0.663], [7.745, 3.717, 10.147], [1.42, 2.412, 9.981]], "O": [[3.99, 6.859, 6.224], [4.559, 0.786, 0.451], [2.579, 5.257, 1.507], [5.14, 4.638, 0.28], [8.53, 2.731, 4.359], [10.463, 1.727, 8.3], [9.43, 5.066, 4.044], [6.227, 1.769, 4.641], [7.428, 6.799, 3.448], [0.6, 2.264, 3.562], [7.217, 2.84, 8.334], [9.823, 2.655, 2.186], [5.363, 4.941, 3.507], [1.31, 8.318, 5.201], [6.402, 0.668, 7.002], [1.101, 7.898, 2.311], [3.687, 0.962, 4.259], [3.487, 2.761, 2.136], [3.876, 0.113, 6.799], [5.675, 11.084, 3.289], [9.254, 4.22, 6.834], [3.52, 9.68, 10.467], [5.638, 7.305, 1.25], [2.067, 9.703, 7.655], [6.374, 9.414, 10.513], [3.097, 7.593, 0.399], [8.39, 6.779, 0.511], [11.205, 6.774, 7.158], [10.623, 9.19, 3.777], [0.961, 11.115, 4.657], [11.411, 4.685, 2.723], [3.035, 9.463, 3.566], [0.022, 4.322, 5.48], [9.425, 0.121, 0.261], [9.515, 2.555, 10.609], [8.471, 0.059, 4.605], [8.007, 9.311, 2.396], [4.93, 9.689, 1.278], [6.007, 2.697, 2.152], [0.719, 8.114, 9.414], [5.424, 0.043, 9.308], [9.936, 6.865, 9.387], [7.592, 8.477, 8.297], [3.326, 3.107, 10.838], [4.962, 9.271, 7.979], [0.645, 5.623, 10.926], [8.722, 10.721, 7.081], [8.567, 6.818, 6.21], [5.013, 7.021, 10.008], [7.643, 5.67, 8.635], [10.868, 4.648, 8.614], [2.527, 0.813, 9.277], [1.93, 5.738, 4.133], [8.077, 0.035, 9.48], [6.291, 2.306, 10.931], [0.197, 0.82, 10.889], [2.121, 5.691, 8.529], [1.34, 3.02, 7.477], [2.8, 3.42, 4.515], [0.784, 2.953, 0.858], [10.653, 2.079, 5.634], [1.042, 10.521, 1.878], [6.372, 9.856, 5.781], [10.655, 10.48, 9.37], [10.483, 8.552, 0.524], [4.752, 3.544, 6.212]], "Ta": [[0.909, 9.559, 3.647], [9.891, 0.563, 10.033], [9.261, 5.921, 7.735], [4.717, 2.694, 0.599], [0.461, 6.226, 9.143], [11.061, 3.216, 7.227], [10.367, 3.322, 4.009], [4.801, 8.53, 11.245]], "Zr": [[6.837, 10.348, 8.148], [4.78, 3.075, 3.942], [3.503, 10.785, 8.734], [5.312, 0.05, 5.327], [1.777, 3.881, 2.775]]}}, "run_times": ["melt and quench on the learned potential PET-MAD-S 1.6 (with VASP's single points, to correct its pressure), 6 runs (97 to 103 atoms): 7,046 to 11,569 s each on 4 vCPUs (AMD EPYC).", "r²SCAN+rVV10 relaxation in VASP, 6 runs (97 to 103 atoms): 821 to 4,029 s each on 16 vCPUs (AMD EPYC).", "r²SCAN response to a field in VASP, 3 runs (103 atoms): 2,188 to 5,756 s each on 16 vCPUs (AMD EPYC).", "r²SCAN response to a field in VASP (again, by damped steps, as the Born charges had missed their sum rule), with no result: 6,790 s on 16 vCPUs (AMD EPYC).", "r²SCAN+rVV10 elastic constants in VASP, 6 runs (97 to 103 atoms): 980 to 1,805 s each on 16 vCPUs (AMD EPYC).", "HSE06 levels in VASP, 4 runs (97 to 103 atoms): 373 to 424 s each on 16 vCPUs (AMD EPYC).", "r²SCAN optical spectrum in VASP, 4 runs (97 to 103 atoms): 936 to 1,445 s each on 16 vCPUs (AMD EPYC).", "r²SCAN response to a field in VASP, with no result: 8,979 s on 16 vCPUs (AMD EPYC).", "r²SCAN response to a field in VASP (again, by damped steps, as the Born charges had missed their sum rule), 2 runs (103 atoms): 4,037 to 4,209 s each on 16 vCPUs (AMD EPYC).", "r²SCAN+rVV10 force constants in VASP (103 atoms): 745 s on 16 vCPUs (AMD EPYC)."]}